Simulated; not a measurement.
{"formula": "Cu2CdSnSe4", "space_group": "I-42m", "property": "a calculation that gave no result", "of": "the paramagnet's gap, local moment and mass enhancement, from its frontier d bands alone", "method": {"name": "DMFT on the frontier bands, starting from the crystal as relaxed in r²SCAN", "program": "Quantum ESPRESSO 7.5", "settings": {"bands": "r2scan", "kelvin": 600}, "in_general": "Dynamical mean-field theory, by quantum Monte Carlo without magnetic order, on only the r²SCAN d bands at the Fermi level, which must stand apart. U and J come from the constrained RPA, raised by 15% (PBEsol's by 30%) where only some d orbitals count. Only density–density terms are kept. Correlations between atoms, spin–orbit coupling and other bands, which may narrow a gap, are left out. Quantum ESPRESSO gives the bands, our DFT code U and J, w2dynamics the impurity's solution, and TRIQS the lattice sums. Our own scripts choose the bands, run the loop, fit the self-energy, and derive gaps, masses and γ."}, "notes": ["Its times may leave out other runs that it had begun."], "structure": {"cell": {"a": 5.853, "c": 11.467}, "sites": [["Cu", "4d", 0, 0.5, 0.25], ["Cd", "2a", 0, 0, 0], ["Sn", "2b", 0, 0, 0.5], ["Se", "8i", 0.2441, 0.2441, 0.3595]], "relaxed_in": "r²SCAN", "starting_structure": "a measured one from the Crystallography Open Database"}, "notes_on_the_results": {"notes": ["In r²SCAN without spin, each d shell that this method considers has few states near the Fermi level on one side of it, so none counts as open."]}, "run_times": {"this_calculation": ["Quantum ESPRESSO, r²SCAN ground state and orbital-projected bands (8 atoms): 3.5 min on 16 vCPUs (Intel Xeon)."]}}